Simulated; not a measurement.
{"formula": "Tl2NpW3O12", "space_group": "R-3m", "property": "Mössbauer parameters", "of": {"nucleus": "237Np"}, "method": {"name": "r²SCAN", "program": "dft", "known_error": "In our tests its isomer shifts missed 6 measured ones by 6 mm/s on average, of a range of 92."}, "notes": ["The parameters are for atoms at rest. They are calculated with harder PAW data than usual. Velocities are for the γ ray of 59.54 keV. They are calculated without the U, on the structure and in the magnetic order that r²SCAN+U gave. The coupling is eQVzz, for the ground level's tabulated quadrupole moment Q of +3886 mb (Stone, IAEA, INDC(NDS)-0833, 2021).", "The isomer shift is against NpAl₂, from the density at the nucleus by a straight line that is fitted to the measured shifts of 6 sites. So few sites, of which only one is in a metal, make the known error itself unsure. The one of Np(VI) was missed by 16 mm/s when it was left out of the fit. We haven't compared this nucleus's calculated couplings with measured ones.", "Spin–orbit coupling is left out, which can move the gradients at and beside Tl, Np and W. In our tests it moved some heavy elements' by next to nothing, and Bi's in Bi₂Se₃ by over half.", "The gradients are those of the magnetic state, whose order, uneven filling of the orbitals or slight distortion can give a site a gradient or an asymmetry that the structure's symmetry forbids.", "The remaining notes are on the crystal's structure and ground state.", "The ground state's moments on neptunium are the spins alone, without the orbital moments that spin–orbit coupling brings. The real moments on neptunium, and their order, may be quite different, or they may vanish.", "With spin–orbit coupling a gap in r²SCAN+U is usually too narrow, so it needn't be nearer the real one than the gap without.", "r²SCAN+U can choose the wrong magnetic order, or give one to a crystal that really has none."], "caution": "The crystal's structure or ground state is in some doubt; see the notes after the results.", "values": {"sites": {"Np": {"isomer_shift_mm_per_s": -11, "quadrupole_coupling_mm_per_s": null}}}, "structure": {"cell": {"a": 7.368, "c": 18.936}, "sites": [["Tl", "6c", 0, 0, 0.3363], ["Np", "3a", 0, 0, 0], ["W", "9d", 0.5, 0, 0.5], ["O", "18h", 0.1202, 0.8798, 0.1785], ["O", "18h", 0.1435, 0.8565, 0.9322]], "relaxed_in": "r²SCAN+U (U = 1 eV on Np and 3 eV on W)", "starting_structure": "a calculated one from the Alexandria database"}, "ground_state": {"method": "r²SCAN+U", "program": "dft", "energy_above_hull_meV_per_atom": 48, "magnetic_order": "antiferromagnetic"}, "notes_on_the_results": {"notes": ["At Np the calculation gives a quadrupole coupling eQVzz of +10.01 mm/s, from Vzz = +5.11 along c and η = 0, with Vzz in 10²¹ V/m².", "No quadrupole coupling is given as a value, since the f shell may be partly filled, and this calculation can't be relied on for which of its orbitals are filled.", "No hyperfine field is given, since at Np it usually comes mostly from the 5f electrons' orbital moment, which needs spin–orbit coupling.", "The remaining notes are on the crystal's structure and ground state.", "The spins lie 7.4 Å or more apart and hardly couple, so they would be paramagnetic at all but the lowest temperatures.", "The electrons with a U may settle in several states, and this is the lowest that a search found in this cell.", "The ground state's band edges weren't searched for again with spin–orbit coupling, so its gap with that may be too wide."]}, "run_times": {"this_property": ["r²SCAN single point, 2 runs (36 atoms, spin-polarised): 24 s (25 k-points) and 52 s (64 k-points) on 16 vCPUs (Intel Xeon).", "r²SCAN single point with electric field gradients (36 atoms, 64 k-points, spin-polarised, 800 eV cutoff): 1.9 min on 16 vCPUs (Intel Xeon).", "Together these used 50 vCPU-minutes."]}}